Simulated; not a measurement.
{"formula": "La3Pt4Cu2", "space_group": "C2/m", "property": "optical response and colour of a metal", "method": {"name": "r²SCAN", "program": "dft", "known_error": "In our tests on 21 metals, its reflectance near 633 nm missed the measured one by 4 percentage points in the median, but by 19 to 28 in copper, TiN and AuAl₂, and in an earlier test by 38 in VN."}, "notes": ["The spectrum is that of independent particles, without local fields or spin–orbit coupling. The free electrons' damping isn't calculated, but taken as 0.1 eV. The transitions between bands are smeared by 0.1 eV, and their lifetimes, which would smooth peaks and dips, are left out.", "A reflectance is a flat surface's at normal incidence, and the colour is that of its mirror reflection in daylight. They and ε are means over polarisations. The film is free-standing and has that mean ε, and the sunlight is AM1.5G. The sphere is far smaller than the wavelength, and a value for a range is a mean over photon energy.", "r²SCAN puts the filled d bands of Cu too high, so any transitions from them begin too low, in a true metal by some tenths of an eV. r²SCAN misplaces the f levels of La, so the transitions from or to them are unreliable.", "The lowest plasmon is taken as the first energy at which ε₁ rises through zero with an ε₂ under 2, or under 5 if that zero is sharp. The strongest peak of energy loss can lie far higher. Over 8 eV ε₁ often grazes zero, so the plasmon can be many eV wide, and another zero could have counted. Its energy hasn't been tested against measurement."], "values": {"unscreened_plasma_energy_of_free_electrons_eV": 3.27, "least_unscreened_plasma_energy_over_polarisations_eV": 2.42, "polarisation_of_plasmon_and_onset": "in the direction in which the crystal conducts best", "lowest_plasmon_eV": 11.27, "interband_onset_eV": null, "reflectance_percent": {"450 nm": 52, "550 nm": 51, "633 nm": 46, "650 nm": 45}, "permittivity_at_633_nm": {"ε1": 10, "ε2": 18}, "interband_ε2": {"0.5 eV": 55, "0.75 eV": 37, "1 eV": 24, "1.25 eV": 14, "1.5 eV": 13, "2 eV": 18, "3 eV": 16, "5 eV": 7.4}, "colour_CIELAB": {"L*": 76, "a*": -4, "b*": -2, "C*": 4}, "sunlight_absorbed_by_an_opaque_piece_percent": 48, "daylight_through_a_10_nm_film_percent": 22, "width_of_hyperbolic_range_eV": 0.0, "absorption_of_a_small_sphere_in_water_um2_per_um3": {"400 to 700 nm": 12, "700 to 1350 nm": 7.1}, "mean_interband_ε2_from_800_to_2500_nm": 26}, "structure": {"cell": {"a": 11.035, "b": 4.371, "c": 8.643, "beta": 108.98}, "sites": [["La", "2a", 0, 0, 0], ["La", "4i", 0.3352, 0, 0.3281], ["Pt", "4i", 0.0637, 0, 0.3879], ["Pt", "4i", 0.288, 0, 0.9346], ["Cu", "4i", 0.3859, 0, 0.7139]], "relaxed_in": "r²SCAN", "starting_structure": "a calculated one from the Alexandria database"}, "ground_state": {"method": "r²SCAN", "program": "dft", "energy_above_hull_meV_per_atom": 52, "magnetic_order": "none"}, "notes_on_the_results": {"notes": ["The free electrons' plasma energy is 3.27 eV (3.7 along b, 3.5 at 32° from a and 2.4 at 51° from c). The plasmon is given for light polarised in the direction in which the crystal conducts best. That polarisation's ε₁ first rises through zero at 1.35 eV, but with an ε₂ of 15 that is too damped to count as a plasmon. The lowest zero that is sharp, or has little loss, is the plasmon at 11.27 eV.", "Up to 8 eV, the mean ε₂ of the transitions between bands has a local peak of 21 at 2.3 eV. For light polarised in the direction in which the crystal conducts best, the ε₂ of the transitions between bands is already over 1 at 0.3 eV, the lowest energy that is looked at, so no onset is given. A clear window, in which it stays under 1 just above the plasmon, is looked for only where the plasmon lies under 5 eV.", "At 633 nm, by axis, ε is 9.4 + 22i at 25° from c, 9.7 + 20i along b and 11 + 11i at 44° from a. Depending on the polarisation, the reflectance runs from 38 to 51%, a contrast of 13 points.", "Between 0.5 and 5 eV, a small sphere of it in water absorbs with its most prominent peak at 1.36 eV, where its cross-section for each volume is 9.3 μm² per μm³ and ε is −2.5 + 13i for the polarisation that absorbs most. By 5 eV that cross-section has risen further, to 72. The sphere's plasmon needs ε₁ near −3.5 and a small ε₂.", "From 2.34 eV to 3.42 eV, ε₁ is negative for one polarisation and positive for another, and that is the widest of several such stretches. But to count as hyperbolic it has to be larger in size than ε₂ in both, and no such range is 0.05 eV wide. Within that stretch it comes nearest at 3.19 eV, where ε is −2.6 + 15i along b and 3.0 + 17i at 47° from a."]}, "run_times": {"this_property": ["r²SCAN single point with independent-particle optics (9 atoms, 375 k-points, 185 bands, k·p interpolation between the k-points): 61 s on 16 vCPUs (AMD EPYC)."]}}